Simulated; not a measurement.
{"molecule": "tBuNH2", "what": "The cross section and rate for the ionisation of tert-butylamine by electrons, with its polarisability, in the gas", "formula": "C4H11N", "smiles": "CC(C)(C)N", "about": "Each species is calculated as one molecule in vacuum, in its lowest form found. Molecules are chosen to fill series, and some have never been made.", "series": ["The ions of the primary amines RNH2, in the gas"], "method": {"structure": "The lowest form found of the neutral, a singlet, from starts that the learned potential OrbMol-v2 proposed. It was relaxed in ωB97X-D3(BJ), in PySCF.", "cross_section": "The binary-encounter-Bethe (BEB) model of Kim and Rudd (Phys. Rev. A 50, 3954), a formula with no fitted constant, on the binding and kinetic energies of Hartree–Fock orbitals from PySCF 2.15.1. Those are in def2-TZVP. The level with the largest share (100%) of the orbital that ωB97X-D3(BJ)'s ion lacks is moved to ωB97M-V's vertical ionisation energy, as is any that lies above that, and the others keep Hartree–Fock's energies, which are often too deep. The rates depend strongly on those levels, so they're rougher than the peak. It's the total over all the ions that a collision gives, but leaves out excitation followed by autoionisation. Orbitals of like energies are listed together.", "on_G₀W₀'s_levels": "The same sum, on ωB97X-D3(BJ)'s orbitals in that basis, with their binding energies from PySCF's G₀W₀ (density-fitted, by analytic continuation), and with no level moved. Each estimates a band of the photoelectron spectrum, without spin–orbit coupling, though beyond about 20 eV a real band often breaks up into satellites. Levels that DFT puts deeper than 40 eV only keep DFT's energies, and are marked so. A level's make-up is Löwdin's, in the free atoms' orbitals.", "dipole_and_polarisability": "ωB97M-V without its VV10 term, in PySCF, with all electrons in x2c-TZVPPall and diffuse functions. The polarisability is the electronic part alone, from the dipole in small static fields."}, "checks_against_measurements": ["On 13 measured peak cross sections of main-group molecules (etchants, CO2 and halides of Si, Ga, Ge and Sn), BEB on Hartree–Fock's levels is off by a mean of 1.54 Å² (20.6%), and it misses the limits that were set beforehand (20% in values, 50% in their differences, and 85% of those with the right sign). Its mean signed error is -9.8%, and its largest is 3.71 Å². Its differences between related molecules are 38% off, and 10 of the 11 that are clearly not zero have the right sign. On those 13, BEB on G₀W₀'s levels is off by 22.7%, and misses the limits too. On 7 more (alcohols, oxides of nitrogen and C2H2), which are too few to judge, the two are off by 12.5% and 20.6%, or 16.1% and 19.5% with a rough value for SiMe4.", "The rates, and the cross sections away from the peak, aren't checked.", "On 240 measured photoelectron bands up to 20 eV, of 50 small closed-shell molecules with no metal (matched in order), G₀W₀ is off by a mean of 0.24 eV (1.6%) and at most 1.0 eV, which passes the limit of 3% that was set beforehand. On 58 measured first bands of closed shells, many with heavy atoms, G₀W₀ is off by a mean of 0.15 eV (1.3%) and at most 0.5 eV, which passes the limit of 3% that was set beforehand. Radicals' aren't checked.", "On 16 measured polarisabilities (of hydrides, halides, three metallocenes and OsO4), ωB97M-V is off by a mean of 0.31 Å³ (3.6%), which passes the limit of 6% that was set beforehand, as do its trends. Its mean signed error is -2.2%, and its largest is 0.93 Å³. Its differences between related molecules are 11% off, and 23 of the 23 that are clearly not zero have the right sign."], "vertical_ionisation_energy_eV": {"ωB97M-V": 9.29, "PBE0-D3(BJ)": 9.1, "r²SCAN-D4": 9.0, "B2GP-PLYP-D3(BJ)": 9.27, "CCSD(T)": 9.37}, "Hartree–Fock_orbitals_[binding_eV,kinetic_eV,electrons]": [[10.5, 44.4, 2, "moved to the ionisation energy"], [12.5, 35.2, 2], [12.9, 34.5, 2], [13.6, 35.2, 2], [13.8, 28.3, 2], [14.3, 28.9, 2], [14.8, 27.1, 2], [15.6, 27.8, 2], [16.4, 26.9, 2], [17.0, 28.7, 2], [17.8, 31.8, 2], [20.3, 37.2, 2], [25.3, 34.6, 4], [27.9, 40.3, 2], [32.3, 44.0, 2], [305.4, 435.9, 8], [422.6, 601.9, 2]], "BEB_cross_section_Å²": {"10 eV": 0.0895, "12 eV": 0.353, "15 eV": 1.24, "20 eV": 4.03, "30 eV": 8.43, "50 eV": 12.3, "70 eV": 13.2, "100 eV": 12.9, "200 eV": 10.3, "500 eV": 6.06, "1000 eV": 3.67}, "its_peak": {"eV": 77, "Å²": 13.2}, "BEB_rate_coefficient_for_Maxwellian_electrons_m³_per_s": {"kT = 2 eV": {"value": 2.3e-16, "with_the_methods'_highest_and_lowest_ionisation_energies": [2.2e-16, 2.6e-16]}, "kT = 3 eV": {"value": 2e-15, "with_the_methods'_highest_and_lowest_ionisation_energies": [2e-15, 2.1e-15]}, "kT = 5 eV": {"value": 1.4e-14, "with_the_methods'_highest_and_lowest_ionisation_energies": [1.4e-14, 1.5e-14]}, "kT = 10 eV": {"value": 8.3e-14, "with_the_methods'_highest_and_lowest_ionisation_energies": [8.2e-14, 8.4e-14]}}, "on_G₀W₀'s_levels": {"G₀W₀_levels_[binding_eV,kinetic_eV,electrons,make-up]": [[9.5, 45.7, 2, "75% N 2p"], [11.8, 35.9, 2, "72% C 2p, 23% H 1s"], [12.1, 34.8, 2, "65% C 2p, 25% H 1s"], [12.9, 36.3, 2, "46% C 2p, 29% H 1s"], [13.2, 29.0, 2, "57% C 2p, 42% H 1s"], [13.6, 29.9, 2, "52% C 2p, 40% H 1s"], [14.0, 27.5, 2, "58% C 2p, 35% H 1s"], [14.7, 28.5, 2, "52% C 2p, 32% H 1s"], [15.3, 27.3, 2, "66% C 2p, 25% H 1s"], [15.9, 29.2, 2, "58% C 2p, 23% H 1s"], [16.7, 32.3, 2, "43% N 2p, 29% H 1s"], [18.5, 38.3, 2, "28% H 1s, 26% C 2p"], [22.4, 35.4, 4, "48% C 2s, 32% H 1s"], [24.5, 41.4, 2, "38% C 2s, 25% H 1s"], [27.9, 44.4, 2, "38% N 2s, 29% C 2s"], [279.5, 435.5, 8, "99% C 1s", "DFT's"], [391.4, 601.4, 2, "100% N 1s", "DFT's"]], "BEB_cross_section_Å²": {"10 eV": 0.0589, "12 eV": 0.319, "15 eV": 1.59, "20 eV": 4.83, "30 eV": 9.67, "50 eV": 13.7, "70 eV": 14.5, "100 eV": 14.1, "200 eV": 11.2, "500 eV": 6.54, "1000 eV": 3.95}, "its_peak": {"eV": 74, "Å²": 14.5}, "BEB_rate_coefficient_for_Maxwellian_electrons_m³_per_s": {"kT = 2 eV": 2.6e-16, "kT = 3 eV": 2.3e-15, "kT = 5 eV": 1.7e-14, "kT = 10 eV": 9.5e-14}, "agreement": "Its first level, at 9.49 eV, is 2% above ωB97M-V's vertical ionisation energy. Its peak is 10% above that on Hartree–Fock's levels, and its rate at kT = 3 eV is 17% above theirs."}, "in_ωB97M-V": {"dipole_moment_D": 1.22, "mean_polarisability_Å³": 9.33}, "atoms_in_ωB97X-D3(BJ)_Å": "C 0.000 0.000 0.000; C 0.856 -1.146 0.565; C 0.439 -2.473 -0.077; C 2.338 -0.873 0.293; N 0.695 -1.292 2.023; H 0.127 0.101 -1.091; H -1.070 -0.177 0.201; H 0.280 0.960 0.464; H 1.048 -3.298 0.322; H -0.620 -2.695 0.137; H 0.562 -2.438 -1.171; H 2.531 -0.779 -0.788; H 2.957 -1.690 0.694; H 2.657 0.066 0.775; H 0.951 -0.428 2.490; H -0.279 -1.465 2.251", "run_times": ["ωB97X-D3(BJ) relaxations of a neutral species, with its vibrations, and its single points in four functionals and with spin–orbit coupling, and its ions at that structure, its Hartree–Fock orbitals and its dipole in small fields, in PySCF (16 atoms): 384 s on 4 vCPUs (AMD EPYC).", "ωB97X-D3(BJ) single points of a neutral and its cation, with the neutral's Hartree–Fock orbitals and G0W0 levels, in PySCF (16 atoms): 51 s on 4 vCPUs (AMD EPYC)."]}